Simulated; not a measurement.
{"formula": "Rh5Ir4Zn", "space_group": "P4/mmm", "property": "orbital make-up of the electronic states", "method": {"name": "r²SCAN, with Löwdin's projections of the states", "program": "our DFT code", "known_error": "In our tests on 61 crystals, our DFT code and VASP agreed within 0.05 eV on a centre and 1 point on a share nine times in ten, but another choice of orbitals often changes a share by 10 to 60% of itself, and typically moves a centre by 0.1 eV, or by 0.3 for an early metal's d and 0.7 for a metal's p."}, "notes": ["Our DFT code projects the states on free atoms' orbitals, made orthogonal by Löwdin's method, and our own script averages over energy, so counts and shares are approximate.", "A shell's centre is the mean energy of the middle 80% of its filled states, over all its element's atoms, and its marks are the means around their 10% and 90% points. Its count includes its share of the bonds, so a formally empty shell has one too.", "In our tests against measurement (in arXiv:1505.05245 and arXiv:2007.11150), r²SCAN put the d states of Zn and Cd 1.6 to 3.2 eV too high.", "Energies are from the Fermi level, and states are counted down to −12 eV, or −17 for Zn 3d. A shell may have gaps between its marks, so its centre is a mean and needn't be a level. Weight in a distant band can pull a mark far out, and the centre too.", "Densities of states are of both spins, and are converged to about 5%, except beside narrow peaks and in dips. Those at the Fermi level are averaged over about 0.1 eV, so beside a steep edge they take in its tail.", "The rest of the states lies in shells that aren't named, such as most elements' outer s, or in no orbital, as between the atoms. Most metals' empty p shells aren't projected on, so their neighbours' counts and shares take in part of that weight.", "These states are calculated without spin–orbit coupling, which would split Ir 5d."], "values": {"filled_shells": {"Rh 4d": {"electrons_per_atom": 8.2, "centre_eV": -3.21, "lower_mark_eV": -6.1, "upper_mark_eV": -0.8}, "Ir 5d": {"electrons_per_atom": 7.8, "centre_eV": -3.73, "lower_mark_eV": -6.3, "upper_mark_eV": -0.8}, "Zn 3d": {"electrons_per_atom": 10.0, "centre_eV": -7.26, "lower_mark_eV": -7.7, "upper_mark_eV": -6.4}}, "states_at_the_fermi_level_per_eV_per_atom": 1.04, "mean_states_per_eV_per_atom_in_ranges_from_the_fermi_level": {"−1.5 to 0 eV": 1.01, "−0.3 to 0 eV": 0.92, "0 to 0.3 eV": 1.14, "0 to 1.5 eV": 0.93}, "shares_at_the_fermi_level_percent": {"Rh 4d": 51, "Ir 5d": 44, "the rest": 5}, "states_at_the_fermi_level_per_eV_per_atom_of_its_element": {"Rh 4d": 1.05, "Ir 5d": 1.14, "Zn 3d": 0.024}}, "structure": {"cell": {"a": 2.707, "c": 18.915}, "sites": [["Rh", "1a", 0, 0, 0], ["Rh", "2g", 0, 0, 0.2022], ["Rh", "2g", 0, 0, 0.4016], ["Ir", "2h", 0.5, 0.5, 0.1008], ["Ir", "2h", 0.5, 0.5, 0.3035], ["Zn", "1d", 0.5, 0.5, 0.5]], "relaxed_in": "r²SCAN", "starting_structure": "a calculated one from the Alexandria database"}, "ground_state": {"method": "r²SCAN", "program": "our DFT code", "energy_above_hull_meV_per_atom": 31, "magnetic_order": "none"}, "notes_on_the_results": {"notes": ["Within 1.5 eV of the Fermi level the density of states, per eV and atom and averaged over about 0.1 eV, is highest (1.34) at +0.60 eV. Within 1.5 eV of the Fermi level it is lowest (0.32) at the upper end of that range."]}, "run_times": {"this_property": ["Our DFT code, r²SCAN single point with density of states (10 atoms, 507 k-points, 2,304-point k-mesh for the density of states): 18 s on 16 vCPUs (AMD EPYC)."]}}